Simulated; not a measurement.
{"formula": "ErPdP", "space_group": "Pnma", "property": "Seebeck coefficient against doping and temperature", "of": {"carriers": "electrons"}, "method": {"name": "Boltzmann equation at a constant relaxation time, on HSE06's bands without spin–orbit coupling, as our own script fitted them to its levels and r²SCAN's", "program": "Our DFT code and BoltzTraP2 26.3.1", "known_error": "In our tests on five undoped semimetals at 300 K, it had the wrong sign in two, and missed the measured coefficients by 8 to 79 μV/K, while it gave another, Fe₂VAl, a false gap of about 1 eV. In later tests with our DFT code on ScAs and WSi₂, whose bands overlap by over 1 eV, it had the right signs, and missed their small coefficients by up to 7 μV/K. In our tests on 16 doped crystals with gaps under 1 eV in r²SCAN, it missed 66 measured coefficients by 20 μV/K in the median, and nine in ten by under 70. Those tests were with spin–orbit coupling."}, "notes": ["BoltzTraP2 interpolated the bands from 450 k-points that symmetry leaves distinct, and misses further points near the edges by about 5 meV.", "Each mass is that of one parabolic band with as many electrons and the same conductivity or Seebeck coefficient. Those are of the electrons alone, and count the undoped crystal's own among them.", "The values without an axis are for grains of all orientations side by side.", "While one sign of carrier conducts, the coefficient depends on how the relaxation time changes with energy, and not on its length. The second set of values has scattering in proportion to the density of states, which in doped crystals missed measurements by more, nearly always falling short, and sometimes had the wrong sign. Among undoped semimetals it had the measured sign in CoSi, NbP, NbAs, TaAs and ScAs, but on r²SCAN's bands not in Fe₂VAl.", "Doping only moves the Fermi level in the static crystal's bands, which is crude at 10²¹ per cm³. Phonon drag and polarons are left out, and whether the crystal can be so doped or so heated isn't calculated.", "The remaining notes are on the crystal's structure and ground state.", "Er is calculated as trivalent, with its 4f electrons held in the core, so their moment and levels are left out. Its PAW file is pslibrary's, regenerated with an added f projector that was set by agreement with VASP."], "caution": "Some of these results are doubtful; see the notes after them.", "structure": {"cell": {"a": 6.867, "b": 3.965, "c": 7.685}, "sites": [["Er", "4c", 0.032, 0.25, 0.1887], ["Pd", "4c", 0.1484, 0.25, 0.5616], ["P", "4c", 0.2475, 0.25, 0.8773]], "relaxed_in": "r²SCAN", "starting_structure": "a calculated one from the Materials Project"}, "values": {"net_doping_per_cm3": [1e+18, 1e+19, 1e+20, 1e+21], "seebeck_coefficient_microvolt_per_K": {"300 K": [-20, -52, -95, -31], "600 K": [-22, -36, -110, -61], "900 K": [-26, -34, -91, -87]}, "seebeck_coefficient_with_scattering_by_density_of_states_microvolt_per_K": {"300 K": [26, 20, -12, 3], "600 K": [61, 58, 22, 2], "900 K": [63, 63, 53, 3]}, "seebeck_coefficient_by_axis_microvolt_per_K": {"a": {"300 K": [-137, -149, -116, -27], "600 K": [-130, -142, -158, -56], "900 K": [-116, -123, -159, -84]}, "b": {"300 K": [-7, -40, -85, -26], "600 K": [-3, -15, -91, -53], "900 K": [-9, -15, -67, -77]}, "c": {"300 K": [-4, -35, -108, -45], "600 K": [-23, -37, -123, -80], "900 K": [-28, -37, -107, -108]}}, "conductivity_over_relaxation_time_1e18_per_ohm_m_s": {"300 K": [5.3, 5.6, 14, 63], "600 K": [9.9, 10, 14, 61], "900 K": [14, 14, 17, 57]}, "conductivity_over_relaxation_time_by_axis_1e18_per_ohm_m_s": {"a": {"300 K": [1.7, 2.1, 7.6, 40], "600 K": [3.5, 3.7, 7.5, 38], "900 K": [5.4, 5.6, 8.1, 35]}, "b": {"300 K": [11, 11, 25, 100], "600 K": [20, 20, 26, 95], "900 K": [28, 28, 30, 89]}, "c": {"300 K": [3.3, 3.4, 8.1, 50], "600 K": [6.3, 6.3, 9.0, 49], "900 K": [9.6, 9.7, 11, 47]}}, "undoped_seebeck_coefficient_microvolt_per_K": {"300 K": -16, "600 K": -21, "900 K": -26}, "undoped_seebeck_coefficient_with_scattering_by_density_of_states_microvolt_per_K": {"300 K": 27, "600 K": 61, "900 K": 63}, "undoped_seebeck_coefficient_by_axis_microvolt_per_K": {"a": {"300 K": -135, "600 K": -129, "900 K": -115}, "b": {"300 K": -3, "600 K": -2, "900 K": -8}, "c": {"300 K": -1, "600 K": -21, "900 K": -27}}, "undoped_conductivity_over_relaxation_time_1e18_per_ohm_m_s": {"300 K": 5.3, "600 K": 9.9, "900 K": 14}, "undoped_conductivity_over_relaxation_time_by_axis_1e18_per_ohm_m_s": {"a": {"300 K": 1.6, "600 K": 3.4, "900 K": 5.4}, "b": {"300 K": 11, "600 K": 20, "900 K": 28}, "c": {"300 K": 3.3, "600 K": 6.3, "900 K": 9.6}}, "undoped_carriers_of_each_sign_per_cm3": {"300 K": 1.2e+19, "600 K": 3.4e+19, "900 K": 6.3e+19}, "fermi_level_above_the_conduction_band_bottom_eV": {"300 K": [0.02, 0.03, 0.1, 0.31], "600 K": [0.0, 0.0, 0.07, 0.3], "900 K": [-0.03, -0.03, 0.03, 0.28]}, "conductivity_mass_in_electron_masses": {"300 K": [0.14, 0.15, 0.21, 0.44], "600 K": [0.23, 0.23, 0.26, 0.46], "900 K": [0.3, 0.3, 0.32, 0.5]}, "seebeck_mass_in_electron_masses": {"300 K": [0.59, 0.61, 0.82, 1.1], "600 K": [0.79, 0.79, 0.84, 1.0], "900 K": [0.89, 0.89, 0.91, 1.1]}, "highest_power_factor_over_relaxation_time_1e10_W_per_m_K2_s": {"300 K": 13, "600 K": 27, "900 K": 45}, "doping_at_that_power_factor_per_cm3": {"300 K": 1e+20, "600 K": 3e+20, "900 K": 7e+20}, "seebeck_coefficient_at_that_power_factor_microvolt_per_K": {"300 K": -90, "600 K": -98, "900 K": -101}, "with_a_coefficient_of_at_least_100_microvolt_per_K": {"highest_power_factor_over_relaxation_time_1e10_W_per_m_K2_s": {"300 K": 12, "600 K": 27}, "doping_at_that_power_factor_per_cm3": {"300 K": 8e+19, "600 K": 3e+20}, "seebeck_coefficient_at_that_power_factor_microvolt_per_K": {"300 K": -100, "600 K": -100}}, "overlap_of_these_bands_eV": 0.07}, "ground_state": {"method": "r²SCAN", "program": "our DFT code", "energy_above_hull_meV_per_atom": 0, "magnetic_order_without_4f_moments": "none"}, "notes_on_the_results": {"notes": ["The bands are r²SCAN's, corrected by a fit to HSE06's own levels at 69 k-points. Near the edges the fit misses a point that is left out of it by about 26 meV, on average.", "The bands have an overlap of 0.07 eV, against an overlap of 0.06 eV in r²SCAN. A narrow gap or an overlap can change much with the method, and these results with it. The 4f electrons of Er are held in the core. That leaves out their moments, which would scatter the carriers, and their levels, which may lie in the gap and trap them.", "Within 0.3 eV of their bottom, the conduction bands have minima at a point near k = (0.28, 0, 0) (2 valleys), at the zone-boundary point k = (0.5, 0, 0.5) (one valley, 0.09 eV higher) and at the zone-boundary point k = (0, 0.5, 0.5) (one valley, shared by 2 bands, 0.23 eV higher). Here k is in the reciprocal axes of the conventional cell. Near the valence band's top the fit misses one of HSE06's own levels by 28 meV. Near the conduction band's bottom the fit misses one of HSE06's own levels by 28 meV, so a valley there may be only the fit's, and the electrons' masses and coefficients may be well off. Valleys with a barrier of under 15 meV between them count as one.", "These bands leave out spin–orbit coupling, which our DFT code can't give with the PAW files that we made to hold 4f in the core. It would change the coefficient wherever it splits or moves a band's edge. In VASP's r²SCAN, the bands have an overlap of 0.04 eV with it, and an overlap of 0.07 eV without.", "If the real crystal has a gap, even HSE06 may leave it too narrow or closed, since the structure was relaxed without one, which can move the bonds that set it.", "The undoped crystal's own electrons and holes change the coefficient by 10 μV/K or more up to 10¹⁹ per cm³ at 300 K, up to 10²⁰ at 600 K and up to 10²⁰ at 900 K, and the second set's often at heavier doping and lower temperature too. Those values hang on the overlap, and on giving electrons and holes the same relaxation time.", "The undoped values hang on the overlap, and the coefficient above all on the assumption that electrons and holes have the same relaxation time. At 300, 600 and 900 K the two sets disagree even in its sign, so the bands alone don't settle it.", "The highest power factor is sought among the dopings of 10¹⁷ to 10²¹ per cm³ that give the coefficient the carriers' own sign, and leave the Fermi level within 0.5 eV of the overlap. At 300 and 600 K its coefficient is under 100 μV/K in size, so the carriers' own conduction of heat would leave a poor thermoelectric.", "The remaining notes are on the crystal's structure and ground state.", "Learned potentials relaxed some other structures of this formula and put them higher, and DFT didn't calculate them, so one may still be lower.", "The ground state's bands, in r²SCAN, touch or overlap only slightly, and that functional can close a real gap."]}, "run_times": {"this_property": ["Our DFT code, r²SCAN single point with band energies, 4 runs (12 atoms, 90 k-points): from 12 s (bands at 12 k-points) to 16 s (bands at 45 k-points) on 4 vCPUs (Intel Xeon), summing to 58 s.", "Our DFT code, r²SCAN single point with band energies, 3 runs (12 atoms, 90 k-points): from 17 s (bands at 141 k-points) to 19 s (bands at 124 k-points) on 16 vCPUs (Intel Xeon), summing to 54 s.", "Gaussian-process model of a hybrid's correction to the bands, 5 runs: 1 to 2 s each on 4 vCPUs (Intel Xeon), summing to 6 s.", "Our DFT code, HSE06 single point with band energies, 4 runs (12 atoms, 45 k-points, light settings): from 2.9 min (bands at 13 k-points) to 5.4 min (bands at 18 k-points) on 16 vCPUs (Intel Xeon), summing to 15 min.", "BoltzTraP2, band interpolation and Boltzmann transport (12 atoms, 8 bands, 450 irreducible k-points): 17 s on 4 vCPUs (Intel Xeon).", "BoltzTraP2, band interpolation and search for valleys (12 atoms, 8 bands, 450 irreducible k-points): 14 s on 4 vCPUs (Intel Xeon).", "Together these used 4.3 vCPU-hours."]}}